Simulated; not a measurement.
{"formula": "Sr2AgAu4Al3", "space_group": "P-4m2", "property": "electric field gradients and quadrupole couplings", "method": {"name": "r²SCAN", "program": "dft", "known_error": "These runs use's own PAW data, which differ from the ground state's."}, "notes": ["The gradients are for atoms at rest. Vzz is the tensor's principal value of largest size. A coupling is the size of eQVzz/h, for the isotope's tabulated quadrupole moment Q (Stone, IAEA, INDC(NDS)-0833, 2021). A site's number counts its element's sites in the structure's order.", "Spin–orbit coupling is left out, which can move the gradients at and beside Au. In our tests it moved some heavy elements' by next to nothing, and Bi's in Bi₂Se₃ by over half.", "At Sr, Ag, Al1 and Al2, a coarser mesh of k-points may change the gradient by up to a quarter, or by 0.04 × 10²¹ V/m² where it is small."], "caution": "Some of these results are doubtful; see the notes after them.", "structure": {"cell": {"a": 4.509, "c": 10.712}, "sites": [["Sr", "2g", 0, 0.5, 0.2501], ["Ag", "1a", 0, 0, 0], ["Au", "1c", 0.5, 0.5, 0.5], ["Au", "1d", 0, 0, 0.5], ["Au", "2g", 0, 0.5, 0.8554], ["Al", "1b", 0.5, 0.5, 0], ["Al", "2g", 0, 0.5, 0.6187]], "relaxed_in": "r²SCAN", "starting_structure": "a calculated one from the Alexandria database"}, "values": {"sites": {"Sr": {"Vzz_1e21_V_per_m2": -1.68, "asymmetry": 0.97, "isotope": "87Sr", "quadrupole_coupling_size_MHz": 12.4, "highest_NQR_line_MHz": 1.89}, "Ag": {"Vzz_1e21_V_per_m2": 4.46, "asymmetry": 0.0}, "Au1": {"Vzz_1e21_V_per_m2": 5.99, "asymmetry": 0.0, "Vzz_axis": "along c", "isotope": "197Au", "quadrupole_coupling_size_MHz": 79.3, "highest_NQR_line_MHz": 39.6}, "Au2": {"Vzz_1e21_V_per_m2": 2.22, "asymmetry": 0.0, "Vzz_axis": "along c", "isotope": "197Au", "quadrupole_coupling_size_MHz": 29.4, "highest_NQR_line_MHz": 14.7}, "Au3": {"Vzz_1e21_V_per_m2": 13.4, "asymmetry": 0.46, "Vzz_axis": "at right angles to c", "isotope": "197Au", "quadrupole_coupling_size_MHz": 177, "highest_NQR_line_MHz": 91.3}, "Al1": {"Vzz_1e21_V_per_m2": -1.25, "asymmetry": 0.0, "isotope": "27Al", "quadrupole_coupling_size_MHz": 4.43, "highest_NQR_line_MHz": 1.33}, "Al2": {"Vzz_1e21_V_per_m2": -0.48, "asymmetry": 0.23, "isotope": "27Al", "quadrupole_coupling_size_MHz": 1.69, "highest_NQR_line_MHz": 0.501}}}, "ground_state": {"method": "r²SCAN", "program": "dft", "energy_above_hull_meV_per_atom": 45, "magnetic_order": "none"}, "notes_on_the_results": {"notes": ["At Au1, a coarser mesh of k-points changes the gradient by 12%.", "At Au2, a coarser mesh of k-points changes the gradient by 25%.", "By Löwdin's projections in the DFT code, Au1's d orbitals hold 9.61 electrons, and dxy + dx²−y² − (dxz + dyz)/2 − dz² is −0.01, with z along the axis of Vzz; Au2's d orbitals hold 9.61 electrons, and dxy + dx²−y² − (dxz + dyz)/2 − dz² is 0.00, with z along the axis of Vzz; Au3's d orbitals hold 9.64 electrons, and dxy + dx²−y² − (dxz + dyz)/2 − dz² is −0.05, with z along the axis of Vzz. These counts move charge from anions to cations, so they compare only between sites with like neighbours, and to about 0.03 electron. A positive imbalance makes Vzz more positive, but uneven p orbitals, which aren't counted, often outweigh it.", "The gradient at Au1, Au2 and Au3 is less sure than the known error says. Those of linear gold(I) were 11 to 38% too small, and those of square-planar gold(III) up to 1.9 mm/s off, most of all where the measured one is near zero.", "Where the asymmetry is near 1, Vzz's sign and axis say little."]}, "run_times": {"this_property": ["r²SCAN single point with electric field gradients (10 atoms, 1,800 k-points): 2.5 min on 4 vCPUs (Intel Xeon).", "r²SCAN single point with electric field gradients on a coarser k-mesh as a check (10 atoms, 800 k-points): 74 s on 4 vCPUs (Intel Xeon).", "r²SCAN single point (10 atoms, 384 k-points): 35 s on 4 vCPUs (AMD EPYC).", "Together these used 17 vCPU-minutes."]}}